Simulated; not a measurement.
{"formula": "CrZn2Ga", "space_group": "P4/mmm", "property": "plasma frequency and Fermi velocity", "method": {"name": "r²SCAN", "program": "The DFT code and BoltzTraP2 26.3.1", "known_error": "In our tests on 28 metals, its plasma frequencies missed the measured ones by 13% in the median and were mostly too high, most of all in the magnets Fe and FeSn, at 1.7 and 2.6 times the measured."}, "notes": ["BoltzTraP2 interpolated the bands from 283 irreducible k-points. The sums over the Fermi surface are at 300 K, without spin–orbit coupling, averaged over magnetic domains. The plasma frequency is Drude's, unscreened. All electrons are taken to have one mean free path λ, which isn't calculated. Correlations that make electrons heavier are left out.", "These are the figures of the magnetic order that is given, and can change much with that order.", "The remaining notes are on the crystal's structure and ground state.", "r²SCAN puts the magnetic metals Cr, Fe and Co too low in energy beside many of their compounds, so one that has been made can seem unstable, most of all where that element is among its competing phases.", "r²SCAN can give a metal moments that are too large, or that the real one lacks, and can choose the wrong order."], "caution": "The crystal's structure or ground state is in some doubt; see the notes after the results.", "values": {"plasma_frequency_eV": 4.16, "rms_fermi_velocity_1e5_m_per_s": 5.86, "resistivity_times_mean_free_path_1e-16_ohm_m2": 17.6, "lowest_plasma_frequency_eV": 4.01, "highest_plasma_frequency_eV": 4.24, "resistivity_times_mean_free_path_along_best_axis_1e-16_ohm_m2": 16.7, "resistivity_times_mean_free_path_along_worst_axis_1e-16_ohm_m2": 19.8}, "structure": {"cell": {"a": 3.828, "c": 3.908}, "sites": [["Cr", "1a", 0, 0, 0], ["Zn", "2e", 0, 0.5, 0.5], ["Ga", "1c", 0.5, 0.5, 0]], "relaxed_in": "r²SCAN", "starting_structure": "a calculated one from the Alexandria database"}, "ground_state": {"method": "r²SCAN", "program": "dft", "energy_above_hull_meV_per_atom": 37, "magnetic_order": "antiferromagnetic"}, "notes_on_the_results": {"notes": ["The plasma frequency is 4.24 eV in the ab plane and 4.01 along c, with a root mean square of 4.16. On their own k-mesh, these sums have 0.28 states per eV and atom at the Fermi level.", "The resistivity times λ is 16.7 × 10⁻¹⁶ Ω m² in the ab plane and 19.8 along c, with a harmonic mean of 17.6.", "The remaining notes are on the crystal's structure and ground state.", "In its magnetic order, a distortion strains the crystal by up to 0.3%, which is averaged out in the structure that is given."]}, "run_times": {"this_property": ["r²SCAN single point with band energies, 3 runs (8 atoms, 800 k-points, spin-polarised): from 8 s (bands at 112 k-points) to 18 s (bands at 283 k-points) on 16 vCPUs, summing to 36 s.", "BoltzTraP2, band interpolation and Boltzmann transport, 2 runs (8 atoms, 10 bands): 7 s (112 irreducible k-points) and 9 s (283 irreducible k-points) on 4 vCPUs (AMD EPYC).", "Together these used 11 vCPU-minutes."]}}